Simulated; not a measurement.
{"formula": "ZrI3", "space_group": "P6_3/mcm", "property": "plasma frequency and Fermi velocity", "method": {"name": "r²SCAN+rVV10", "program": "The DFT code and BoltzTraP2 26.3.1", "known_error": "In our tests on 28 metals, its plasma frequencies missed the measured ones by 13% in the median and were mostly too high, most of all in the magnets Fe and FeSn, at 1.7 and 2.6 times the measured."}, "notes": ["The sums over the Fermi surface are at 300 K, without spin–orbit coupling. The plasma frequency is Drude's, unscreened. All electrons are taken to have one mean free path λ, which isn't calculated. Correlations that make electrons heavier are left out."], "caution": "Some of these results are doubtful; see the notes after them.", "values": {"plasma_frequency_eV": 2.13, "rms_fermi_velocity_1e5_m_per_s": 4.5, "resistivity_times_mean_free_path_1e-16_ohm_m2": 66.2, "lowest_plasma_frequency_eV": 0.72, "highest_plasma_frequency_eV": 3.54, "resistivity_times_mean_free_path_along_best_axis_1e-16_ohm_m2": 30.1, "resistivity_times_mean_free_path_along_worst_axis_1e-16_ohm_m2": 166}, "structure": {"cell": {"a": 7.32, "c": 6.521}, "sites": [["Zr", "2b", 0, 0, 0], ["I", "6g", 0.3295, 0, 0.25]], "relaxed_in": "r²SCAN+rVV10", "starting_structure": "a calculated one from the Materials Project"}, "ground_state": {"method": "r²SCAN+rVV10", "program": "dft", "energy_above_hull_meV_per_atom": 0, "magnetic_order": "none"}, "notes_on_the_results": {"notes": ["The plasma frequency is 0.72 eV in the ab plane and 3.54 along c, with a root mean square of 2.13. On their own k-mesh, these sums have 0.32 states per eV and atom at the Fermi level.", "The resistivity times λ is 166 × 10⁻¹⁶ Ω m² in the ab plane and 30.1 along c, with a harmonic mean of 66.2.", "A check of the slopes at some points suggests that the interpolation makes the plasma frequency about 5% too low.", "Its free electrons move almost only along one direction. Such a metal often opens a gap by a Peierls distortion, which needs a larger cell or less symmetry than the relaxation allows."]}, "run_times": {"this_property": ["r²SCAN+rVV10 single point with band energies (8 atoms, 162 k-points, bands at 32 k-points): 17 s on 4 vCPUs (AMD EPYC).", "r²SCAN+rVV10 single point with band energies, 43 runs (8 atoms, 162 k-points): from 8 s (bands at 72 k-points) to 39 s (bands at 816 k-points) on 16 vCPUs (AMD EPYC), summing to 19 min.", "BoltzTraP2, band interpolation and Boltzmann transport, 6 runs (8 atoms): from 4 s (5 bands, 32 irreducible k-points) to 1.7 min (6 bands, 2,667 irreducible k-points) on 4 vCPUs (AMD EPYC), summing to 2.3 min.", "BoltzTraP2, band interpolation and Boltzmann transport, 2 runs (8 atoms, 6 bands): 5.5 min (7,047 irreducible k-points) and 21 min (14,689 irreducible k-points) on 32 vCPUs.", "Together these used 20 vCPU-hours."]}}